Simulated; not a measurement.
{"title": "Later ligand exchange, on β-Si₃N₄(0001) with 6.0 NH₂ and 6.0 NH per nm²: first SiH(NMe₂)₃ binds at N–H and loses NMe₂ as HNMe₂; and in this step the grafted group loses NMe₂ as HNMe₂ to another N–H", "sort": "later ligand exchange", "process": "Steps of this sort occur in a precursor's half-cycle of atomic layer deposition. These molecules and this surface are one of many combinations that were calculated for comparison, and need not be a working process.", "equation": "N–H* + N–SiH(NMe₂)₂* → (N)₂SiH(NMe₂)* + HNMe₂", "notation": "A star marks what is bound to the surface. The atoms before a grafted atom count the surface's hydrogens that its ligands have taken, and it may be bonded to more. NMe₂ is dimethylamido.", "surface": "β-Si₃N₄(0001) with 6.0 NH₂ and 6.0 NH per nm², carrying the product of N–H* + SiH(NMe₂)₃ → N–SiH(NMe₂)₂* + HNMe₂. Its Si atom is bonded to one NH of the face's own", "molecules": ["SiH(NMe₂)₃, tris(dimethylamino)silane (3DMAS)", "HNMe₂, dimethylamine"], "series": [{"series": "on several surfaces: first SiH(NMe₂)₃ binds at X–H and loses NMe₂ as HNMe₂; and in this step the grafted group loses NMe₂ as HNMe₂ to another X–H", "what_changes": "the surface", "here": "β-Si₃N₄(0001) with 6.0 NH₂ and 6.0 NH per nm²"}, {"series": "on β-Si₃N₄(0001) with 6.0 NH₂ and 6.0 NH per nm²: first SiHL₃ binds at N–H and loses L as HL; and in this step the grafted group loses L as HL to another N–H", "what_changes": "the ligand L", "here": "NMe₂"}, {"series": "on β-Si₃N₄(0001) with 6.0 NH₂ and 6.0 NH per nm²: SiH(NMe₂)₃ loses one NMe₂ after another, the first as it arrives from the gas", "what_changes": "the number of ligands already lost", "here": 1}], "method": {"slab": "The slab was cut from the bulk crystal, with five atomic planes. Its lowest layers are held at the bulk's places, and their cut bonds are capped with H. Its top was annealed with the learned potential PET-MAD-S 1.6, and r²SCAN+rVV10 then chose among several forms. The cell has r²SCAN+rVV10's own lattice constants. The crystal's own narrow channels run straight through the slab, to its held back. For this record DFT relaxed all but the 60 held atoms of the slab's 178 (Si₄₆C₄H₅₇N₇₁), in a periodic cell of 13.16 by 13.16 Å at 120° (1.50 nm²) that is 25 Å high.", "dft": "Plane-wave PAW DFT in our DFT code, with a cutoff of 510 eV (around which the plane waves fade out), the Γ point alone, Gaussian smearing of 0.01 eV and a dipole correction. Each gas is one molecule in a box, at the same cutoff. Structures were converged on r²SCAN+rVV10's own forces, to 0.03 eV/Å unless a doubt says otherwise, by our optimiser, in which a learned potential only chooses the next point. Each energy is then a single point with a search for lower electronic states, magnetic ones included. The values in HSE06-D3(BJ), rev-vdW-DF2, RPBE and ωB97M-V are such single points on r²SCAN+rVV10's structures, and not those methods' own minima or saddles. RPBE has no dispersion term, so can put a state that dispersion binds, as it does a large adsorbed molecule, far too high. The values on a finer k-mesh are single points on the same structures. VASP 6.6.1 repeated r²SCAN+rVV10's single points, with its own PAW datasets and a cutoff of 600 eV.", "search": "Paths were searched with the potential PET-MAD (PET-MAD-S 1.6, learned from r²SCAN without spin), with D3(BJ) added. From 14 choices of reacting atoms it relaxed 224 poses with the bonds half made, tried to climb from 34 of them to saddles, and drove the bonds from 20 other starts, and found 26 paths, repeats included. The choices were of these sorts: at an NH bonded to two Si, with that group's own hydrogen; at an NH₂ bonded to one Si, with that group's own hydrogen; at an NH bonded to two Si, whose proton is passed on by an NH₂ bonded to one Si; at an NH₂ bonded to one Si, whose proton is passed on by an NH bonded to two Si. A second learned potential made 183 further searches for saddles. 8 of the lowest paths were then tried in DFT. The record gives one that runs downhill from the gas if there is one, and otherwise the lowest, preferring those without side reactions. Each saddle has a negative curvature in DFT, and was followed down on both sides. A lower path, or another reaction altogether, may exist.", "clusters": "A value “on a cluster” is the slab's in ωB97M-V, plus the named method's less ωB97M-V's on C2H16N4Si2, which is cut from each structure around the reacting atoms, with H on its 6 cut bonds. A gas is its own cluster. Those runs are our DFT code's, all-electron and scalar-relativistic, with the functionals in x2c-TZVPPall with added diffuse functions, and with no counterpoise correction. CCSD(T) is on restricted Hartree–Fock orbitals, with a frozen core and frozen natural orbitals, in x2c-TZVPPall, and MP2 adds the step to x2c-QZVPPall with diffuse functions, without extrapolating. Whatever the cluster leaves out, such as most of a molecule's binding by dispersion, stays the hybrid's. As a test of the cut, the change from r²SCAN+rVV10 to ωB97M-V in the barrier differs by 0.00 eV between cluster and slab, or 0% of that value.", "zero_point_terms": "They are harmonic, from the vibrations of 18 atoms at and around the reacting bonds, with all the others held. Each is for r²SCAN+rVV10's own states, and needn't suit a method whose value is between others.", "warnings": "The optimiser's points go through the program's interface for dynamics, which can warn of a trajectory's energy whenever the search jumps to an unrelated structure. A real change of electronic state at a given structure shows against its single point, and is then listed as a doubt."}, "known_errors": ["This sort of step missed our check against measurements. Against 4 measured apparent activation energies, of silanes with silica's OH and of water with Al–CH₃, with zero-point terms added, r²SCAN+rVV10 was off by 0.27 eV on average (31% of their mean size), and too low in 2. On the same structures the error was 0.26 eV (30%) in HSE06-D3(BJ), 0.28 eV (33%) in rev-vdW-DF2, 0.48 eV (56%) in RPBE. Of 5 differences over 0.3 eV between those cases, r²SCAN+rVV10 had the right sign in 3, and was off by 0.45 eV (55%) on average. One reference was measured in supercritical CO₂, and one is our slope through two measured rates. No barrier of a metal precursor, or on a nitride, was checked. As a rough test of energies, one molecule's ligand exchanges in r²SCAN+rVV10 released this share of a whole cycle's measured heat, which includes the film's condensation: 72% for Al₂O₃.", "In 97 random steps of this kind, searched with one potential, a second search with twice the tries found a path more than 0.1 eV lower, or one with no barrier, in 16, where barriers averaged 0.9 eV. Three slower ones hadn't ended, and neither search can find a mechanism that wasn't among its routes.", "On our structures, mostly of non-metals, VASP's single points repeated 133 of r²SCAN+rVV10's barriers to 0.008 eV on average (1% of their mean size), and 159 reaction energies to 0.012 eV (1%). A finer k-mesh moved such values by under 0.01 eV on average (under 1%), and by 0.17 eV at most.", "Energies are electronic ones, extrapolated to no smearing, with no zero-point, thermal or entropy terms and no spin–orbit coupling. They hold for this slab and coverage, and the slab's size wasn't varied for this case."], "doubts": ["Some of these results are doubtful; see the notes after them."], "reacting_bonds": {"site_and_mechanism": "at an NH₂ bonded to one Si, with that group's own hydrogen", "bonds_to_form": ["H146–N162", "Si159–N142"], "bonds_to_break": ["N142–H146"], "bonds_free_to_break_or_stay": ["Si159–N162"]}, "outcome": "Two saddles were found on the path.", "values": [{"quantity": "barrier", "definition": "The energy of saddle 2 less that of the surface before the step. It's the path's largest rise from a minimum to a later saddle. The path itself starts 0.14 eV above the latter, and no barrier between those two was calculated. In RPBE, another of the path's saddles or minima gives a larger value, which is the one given.", "eV": {"r²SCAN+rVV10": 2.37, "CCSD(T) on a cluster": 2.42, "HSE06-D3(BJ)": 2.41, "rev-vdW-DF2": 2.32, "RPBE": 2.31, "ωB97M-V": 2.38, "r²SCAN+rVV10 on a finer k-mesh": 2.37, "r²SCAN+rVV10 in VASP": 2.4}, "agreement": "The slab's 4 methods with dispersion span 0.09 eV, or 4% of r²SCAN+rVV10's value.", "zero_point_term_to_add_eV": {"r²SCAN+rVV10": 0.05}}, {"quantity": "reverse barrier", "definition": "The energy of saddle 2 less that of intermediate 3. It's the largest such rise on the way back from the path's end. In RPBE, another of the path's saddles or minima gives a larger value, which is the one given.", "eV": {"r²SCAN+rVV10": 1.32, "CCSD(T) on a cluster": 1.37, "HSE06-D3(BJ)": 1.38, "rev-vdW-DF2": 1.34, "RPBE": 1.57, "ωB97M-V": 1.34, "r²SCAN+rVV10 on a finer k-mesh": 1.32, "r²SCAN+rVV10 in VASP": 1.34}, "agreement": "The slab's 4 methods with dispersion span 0.06 eV, or 5% of r²SCAN+rVV10's value.", "zero_point_term_to_add_eV": {"r²SCAN+rVV10": 0.05}}, {"quantity": "reaction energy", "definition": "The energy of the products apart less that of the surface before the step. It's negative where the step releases energy. The surface after was relaxed from this path's end, and may not be in its lowest form.", "eV": {"r²SCAN+rVV10": 1.39, "CCSD(T) on a cluster": 1.4, "HSE06-D3(BJ)": 1.38, "rev-vdW-DF2": 1.29, "RPBE": 0.62, "ωB97M-V": 1.39, "r²SCAN+rVV10 on a finer k-mesh": 1.39, "r²SCAN+rVV10 in VASP": 1.41}, "agreement": "The slab's 4 methods with dispersion agree on the sign, and span 0.10 eV, or 7% of r²SCAN+rVV10's value. RPBE, without dispersion, has the same sign as r²SCAN+rVV10.", "zero_point_term_to_add_eV": {"r²SCAN+rVV10": -0.04}}, {"quantity": "reaction energy to the lowest product found", "definition": "The same equation's energy, to the lowest product of a separate search over sites and conformers, which a learned potential proposed and DFT relaxed. No path to that product was calculated. This case's series take this value. Its route or site, before it relaxed: at an NH bonded to two Si, with that group's own hydrogen. In it N101 is bonded to Si89, Si65 and Si159; Si159 is bonded to H160, N133, N162 and N101.", "eV": {"r²SCAN+rVV10": 0.93, "HSE06-D3(BJ)": 0.86, "rev-vdW-DF2": 0.91, "RPBE": 0.57, "ωB97M-V": 0.86, "r²SCAN+rVV10 on a finer k-mesh": 0.93, "r²SCAN+rVV10 in VASP": 0.95}, "agreement": "The slab's 4 methods with dispersion agree on the sign, and span 0.07 eV, or 8% of r²SCAN+rVV10's value. RPBE, without dispersion, has the same sign as r²SCAN+rVV10."}, {"quantity": "reaction energy before anything leaves", "definition": "The energy of the path's end less that of the surface before the step.", "eV": {"r²SCAN+rVV10": 1.1, "CCSD(T) on a cluster": 1.11, "HSE06-D3(BJ)": 1.08, "rev-vdW-DF2": 1.03, "RPBE": 0.74, "ωB97M-V": 1.1, "r²SCAN+rVV10 on a finer k-mesh": 1.1, "r²SCAN+rVV10 in VASP": 1.12}, "agreement": "The slab's 4 methods with dispersion agree on the sign, and span 0.07 eV, or 6% of r²SCAN+rVV10's value. RPBE, without dispersion, has the same sign as r²SCAN+rVV10.", "zero_point_term_to_add_eV": {"r²SCAN+rVV10": 0.0}}, {"quantity": "desorption energy of what leaves", "definition": "The energy of the products apart less that of the path's end. It includes the surface's relaxation afterwards, and no barrier to it was searched for.", "eV": {"r²SCAN+rVV10": 0.29, "CCSD(T) on a cluster": 0.29, "HSE06-D3(BJ)": 0.31, "rev-vdW-DF2": 0.26, "RPBE": -0.12, "ωB97M-V": 0.29, "r²SCAN+rVV10 on a finer k-mesh": 0.29, "r²SCAN+rVV10 in VASP": 0.3}, "agreement": "The slab's 4 methods with dispersion agree on the sign, and span 0.05 eV, or 17% of r²SCAN+rVV10's value. RPBE, without dispersion, has the opposite sign to r²SCAN+rVV10.", "zero_point_term_to_add_eV": {"r²SCAN+rVV10": -0.04}}], "rate_constants": {"about": "log₁₀ of rates in s⁻¹ over one saddle at one site, by harmonic transition-state theory. Each takes its method's energies, and r²SCAN+rVV10's quantum vibrations of the atoms that the zero-point terms cover, with those under 50 cm⁻¹ raised to that. The spread is that of the methods with dispersion. It isn't the whole error, since tunnelling, other paths, anharmonic motion and the other atoms' entropy are left out. None is given where a barrier is too low for the theory, or from a molecule that the method binds by under 3kT. They haven't been checked against measurements, and aren't rates of growth or etching.", "tables": [{"of": "From the surface before the step over saddle 2. In RPBE another saddle or minimum gives a larger rise, so there the step is probably slower.", "rates": [{"celsius": 100, "log10_per_second": {"r²SCAN+rVV10": -20.4, "CCSD(T) on a cluster": -21.2, "HSE06-D3(BJ)": -21.0, "rev-vdW-DF2": -19.8, "RPBE": -19.0, "ωB97M-V": -20.6}, "spread_in_decades": 1.4}, {"celsius": 200, "log10_per_second": {"r²SCAN+rVV10": -13.6, "CCSD(T) on a cluster": -14.2, "HSE06-D3(BJ)": -14.0, "rev-vdW-DF2": -13.1, "RPBE": -12.4, "ωB97M-V": -13.7}, "spread_in_decades": 1.1}, {"celsius": 300, "log10_per_second": {"r²SCAN+rVV10": -9.1, "CCSD(T) on a cluster": -9.6, "HSE06-D3(BJ)": -9.5, "rev-vdW-DF2": -8.7, "RPBE": -8.2, "ωB97M-V": -9.2}, "spread_in_decades": 0.9}, {"celsius": 400, "log10_per_second": {"r²SCAN+rVV10": -6.0, "CCSD(T) on a cluster": -6.4, "HSE06-D3(BJ)": -6.3, "rev-vdW-DF2": -5.6, "RPBE": -5.2, "ωB97M-V": -6.1}, "spread_in_decades": 0.8}]}, {"of": "Backwards from intermediate 3 over saddle 2. The molecule can desorb instead, so this doesn't rank gases by how readily they react. In RPBE another saddle or minimum gives a larger rise, so there the step is probably slower.", "rates": [{"celsius": 100, "log10_per_second": {"r²SCAN+rVV10": -7.4, "CCSD(T) on a cluster": -8.0, "HSE06-D3(BJ)": -8.2, "rev-vdW-DF2": -7.6, "RPBE": null, "ωB97M-V": -7.6}, "spread_in_decades": 0.8}, {"celsius": 200, "log10_per_second": {"r²SCAN+rVV10": -3.5, "CCSD(T) on a cluster": -4.0, "HSE06-D3(BJ)": -4.1, "rev-vdW-DF2": -3.7, "RPBE": null, "ωB97M-V": -3.7}, "spread_in_decades": 0.6}, {"celsius": 300, "log10_per_second": {"r²SCAN+rVV10": -1.0, "CCSD(T) on a cluster": -1.4, "HSE06-D3(BJ)": -1.5, "rev-vdW-DF2": -1.2, "RPBE": null, "ωB97M-V": -1.1}, "spread_in_decades": 0.5}, {"celsius": 400, "log10_per_second": {"r²SCAN+rVV10": 0.8, "CCSD(T) on a cluster": 0.4, "HSE06-D3(BJ)": 0.3, "rev-vdW-DF2": 0.6, "RPBE": null, "ωB97M-V": 0.6}, "spread_in_decades": 0.5}]}]}, "notes": ["Where two minima follow each other on the path, the saddle between them wasn't located. They can differ in conformation or in bonding."], "states": {"about": "All of these are r²SCAN+rVV10's, unless a key names another method. An atom's number is its place in the cell, and a bonded neighbour is any atom within about 1.3 times the sum of the covalent radii, which at a saddle can be a mere contact. Energies count from the surface before the step, with any arriving gas far away. An imaginary wavenumber is from DFT's curvature along a direction that the optimiser's model gave, so its size is a lower limit. Stiff vibrations are the harmonic ones above 1300 cm⁻¹, of the atoms around the reacting bonds alone. A slab's gap and edges are those of the whole thin slab at its k-points, surface states and underside included, so they aren't the material's own. Where a molecule has no bound empty level, its LUMO is a state of its box. The dipole is the whole cell's, and is positive where its positive end is on top.", "in_order": [{"state": "the surface before the step", "is": "a minimum", "energy_eV": 0.0, "lengths_Å": {"H146–N162": 4.98, "Si159–N142": 4.35, "N142–H146": 1.01, "Si159–N162": 1.72}, "bonded_neighbours_Å": {"N142": "H148 1.01, H146 1.01, Si89 1.73", "H146": "N142 1.01", "Si159": "H160 1.49, N133 1.71, N171 1.72, N162 1.72", "N162": "C163 1.45, C161 1.45, Si159 1.72"}, "bader_charges_e": {"N142": -1.57, "H146": 0.37, "Si159": 3.12, "N162": -1.54}, "gap_eV": {"r²SCAN+rVV10": 3.73, "HSE06-D3(BJ)": 4.22}, "band_edges_from_the_vacuum_eV": {"r²SCAN+rVV10": {"highest_filled": -4.39, "lowest_empty": -0.66}, "HSE06-D3(BJ)": {"highest_filled": -4.98, "lowest_empty": -0.77}}, "dipole_e_Å": 0.64}, {"state": "the path's start", "is": "a minimum", "energy_eV": 0.14, "lengths_Å": {"H146–N162": 2.39, "Si159–N142": 4.29, "N142–H146": 1.01, "Si159–N162": 1.73}}, {"state": "saddle 1", "is": "a saddle", "energy_eV": 2.31, "lengths_Å": {"H146–N162": 1.04, "Si159–N142": 2.55, "N142–H146": 2.41, "Si159–N162": 1.89}, "angles_deg": {"N142–H146–N162": 98, "Si159–N162–H146": 107, "H146–N142–Si159": 58, "N162–Si159–N142": 75}, "imaginary_wavenumber_per_cm": 134, "bonded_neighbours_Å": {"N142": "H148 1.02, Si89 1.68", "H146": "N162 1.04", "Si159": "H160 1.48, N133 1.73, N171 1.76, N162 1.89", "N162": "H146 1.04, C161 1.48, C163 1.48, Si159 1.89"}, "bader_charges_e": {"N142": -1.77, "H146": 0.48, "Si159": 3.02, "N162": -1.32}, "gap_eV": {"r²SCAN+rVV10": 3.4, "HSE06-D3(BJ)": 3.82}, "dipole_e_Å": 1.01}, {"state": "intermediate 1", "is": "a minimum", "energy_eV": 2.18, "lengths_Å": {"H146–N162": 1.04, "Si159–N142": 2.0, "N142–H146": 2.49, "Si159–N162": 1.94}}, {"state": "intermediate 2", "is": "a minimum", "energy_eV": 2.0, "lengths_Å": {"H146–N162": 1.04, "Si159–N142": 1.84, "N142–H146": 2.8, "Si159–N162": 2.0}}, {"state": "saddle 2", "is": "a saddle", "energy_eV": 2.37, "lengths_Å": {"H146–N162": 1.02, "Si159–N142": 1.83, "N142–H146": 2.63, "Si159–N162": 2.57}, "angles_deg": {"N142–H146–N162": 93, "Si159–N162–H146": 94, "H146–N142–Si159": 77, "N162–Si159–N142": 79}, "imaginary_wavenumber_per_cm": 94, "bonded_neighbours_Å": {"N142": "H148 1.02, Si89 1.77, Si159 1.83", "H146": "N162 1.02", "Si159": "H160 1.50, N171 1.74, N133 1.76, N142 1.83", "N162": "H146 1.02, C163 1.46, C161 1.46"}, "bader_charges_e": {"N142": -1.91, "H146": 0.42, "Si159": 3.08, "N162": -1.08}, "gap_eV": {"r²SCAN+rVV10": 3.69, "HSE06-D3(BJ)": 4.18}, "dipole_e_Å": 0.61}, {"state": "intermediate 3", "is": "a minimum", "energy_eV": 1.04, "lengths_Å": {"H146–N162": 1.01, "Si159–N142": 1.77, "N142–H146": 5.6, "Si159–N162": 5.63}, "bonded_neighbours_Å": {"N142": "H148 1.02, Si89 1.74, Si159 1.77", "H146": "N162 1.01", "Si159": "H160 1.50, N171 1.73, N133 1.76, N142 1.77", "N162": "H146 1.01, C161 1.45, C163 1.45"}, "bader_charges_e": {"N142": -1.95, "H146": 0.35, "Si159": 3.1, "N162": -1.04}, "gap_eV": {"r²SCAN+rVV10": 3.81, "HSE06-D3(BJ)": 4.31}, "dipole_e_Å": 0.54}, {"state": "the path's end", "is": "a minimum", "energy_eV": 1.1, "lengths_Å": {"H146–N162": 1.01, "Si159–N142": 1.77, "N142–H146": 5.54, "Si159–N162": 5.8}, "bonded_neighbours_Å": {"N142": "H148 1.02, Si89 1.75, Si159 1.77", "H146": "N162 1.01", "Si159": "H160 1.50, N171 1.73, N133 1.76, N142 1.77", "N162": "H146 1.01, C163 1.45, C161 1.45"}, "bader_charges_e": {"N142": -1.95, "H146": 0.34, "Si159": 3.1, "N162": -1.04}, "gap_eV": {"r²SCAN+rVV10": 3.79, "HSE06-D3(BJ)": 4.3}, "dipole_e_Å": 0.55}, {"state": "the surface after the step", "is": "a minimum", "lengths_Å": {"Si159–N142": 1.77}, "stiff_vibrations_per_cm": [2105, 3500, 3554], "bonded_neighbours_Å": {"N142": "H148 1.02, Si89 1.75, Si159 1.77", "Si159": "H160 1.50, N171 1.73, N133 1.76, N142 1.77"}, "bader_charges_e": {"N142": -1.95, "Si159": 3.1}, "gap_eV": {"r²SCAN+rVV10": 3.81, "HSE06-D3(BJ)": 4.28}, "band_edges_from_the_vacuum_eV": {"r²SCAN+rVV10": {"highest_filled": -4.42, "lowest_empty": -0.61}, "HSE06-D3(BJ)": {"highest_filled": -5.0, "lowest_empty": -0.73}}, "dipole_e_Å": 0.62}, {"state": "the leaving gas", "is": "a molecule of C₂H₇N", "lengths_Å": {"H146–N162": 1.01}, "bonded_neighbours_Å": {"H146": "N162 1.01", "N162": "H146 1.01, C161 1.45, C163 1.45"}, "bader_charges_e": {"H146": 0.34, "N162": -1.03}, "homo_lumo_gap_eV": {"r²SCAN+rVV10": 5.15, "HSE06-D3(BJ)": 5.61}}]}, "structures": {"about": "Positions in Å of the reacting groups and the atoms that hold them, with the vacuum along +z. The slab is periodic in its plane, so two bonded atoms may be printed a cell apart. The minima and saddles are r²SCAN+rVV10's.", "the path's start": "Si89 10.48 0.23 13.03; N133 8.42 -2.52 14.45; N142 10.91 1.10 14.45; H146 10.53 0.64 15.27; H148 11.90 1.31 14.58; Si159 9.41 -2.67 15.83; H160 10.82 -3.11 15.60; C161 8.42 -0.38 16.97; N162 9.60 -1.12 16.58; C163 10.71 -0.90 17.49; H164 7.59 -0.61 16.30; H165 8.61 0.71 16.92; H166 8.10 -0.60 18.00; H167 10.99 0.16 17.50; H168 11.58 -1.48 17.17; H169 10.47 -1.18 18.53; N171 8.71 -3.95 16.76", "saddle 1": "Si89 10.45 0.21 13.08; N133 8.77 -2.13 14.51; N142 10.57 0.69 14.68; H146 8.35 0.67 15.61; H148 11.53 0.74 15.03; Si159 9.60 -1.38 15.83; H160 11.05 -1.30 16.10; C161 7.24 -0.34 16.99; N162 8.55 0.06 16.43; C163 9.29 0.89 17.42; H164 6.72 -0.97 16.27; H165 6.64 0.55 17.19; H166 7.40 -0.90 17.91; H167 8.66 1.71 17.74; H168 10.18 1.27 16.91; H169 9.55 0.26 18.27; N171 9.29 -2.54 17.11", "saddle 2": "Si89 10.42 0.15 13.06; N133 8.67 -1.98 14.65; N142 10.52 0.38 14.80; H146 8.17 1.09 15.75; H148 11.48 0.52 15.13; Si159 9.91 -1.15 15.60; H160 11.14 -1.96 15.36; C161 6.97 0.43 17.19; N162 8.31 0.58 16.62; C163 9.15 1.39 17.50; H164 6.40 -0.31 16.63; H165 6.42 1.38 17.18; H166 7.04 0.09 18.22; H167 8.67 2.33 17.80; H168 10.08 1.63 16.98; H169 9.40 0.82 18.40; N171 9.90 -1.66 17.25", "the path's end": "Si89 10.44 0.18 13.00; N133 8.82 -1.98 14.57; N142 10.59 0.50 14.71; H146 6.27 3.60 16.25; H148 11.53 0.56 15.08; Si159 9.61 -0.73 15.53; H160 10.58 -1.49 16.39; C161 5.01 4.16 17.74; N162 6.30 3.70 17.26; C163 7.38 4.59 17.63; H164 4.22 3.49 17.39; H165 4.76 5.19 17.43; H166 5.00 4.14 18.83; H167 7.23 5.64 17.29; H168 8.32 4.22 17.22; H169 7.47 4.61 18.72; N171 8.44 0.06 16.52"}, "notes_on_the_results": {"doubts": ["Another proposed path, which might be lower, came to nothing in DFT. The path has a hump, at which no saddle was found.", "The step draws N133 and N142, which are to hold Si159, from 4.3 to 3.0 Å apart. Its energies include any strain of that, and may be far lower at a closer pair."]}, "run_times": ["search for the lowest product with the learned potential PET-MAD and D3(BJ), 2 runs (178 to 188 atoms): 751 to 1,394 s each on 16 vCPUs (AMD EPYC, Intel Xeon).", "first guesses at the step's saddles with the learned potential PET-MAD and D3(BJ), 2 runs (178 to 188 atoms): 874 to 938 s each on 16 vCPUs (AMD EPYC).", "relaxations with a learned potential, and not DFT, 2 runs (168 to 178 atoms): 25 to 65 s each on one shared H100.", "checks of the proposed structures with the learned potential PET-MAD and D3(BJ), 3 runs (178 to 188 atoms): 111 to 238 s each on 8 vCPUs (AMD EPYC, Intel Xeon).", "r²SCAN+rVV10 relaxation in our DFT code, with the learned potential PET-MAD choosing the steps, 11 runs (159 to 178 atoms): 33 to 74 s each on 16 vCPUs (AMD EPYC, Intel Xeon).", "r²SCAN+rVV10 single point in our DFT code, with a search for lower electronic states, 21 runs (159 to 178 atoms): 46 to 193 s each on 16 vCPUs (AMD EPYC, Intel Xeon).", "r²SCAN+rVV10 relaxation of a molecule in our DFT code, with the learned potential PET-MAD choosing the steps, 3 runs (10 to 29 atoms): 29 to 42 s each on 8 vCPUs (AMD EPYC, Intel Xeon).", "r²SCAN+rVV10 single point of a molecule in our DFT code, with a search for lower electronic states, 4 runs (10 to 29 atoms): 29 to 46 s each on 8 vCPUs (AMD EPYC, Intel Xeon).", "search for the step's paths with the learned potential PET-MAD and D3(BJ) (178 atoms): 7,481 s on 16 vCPUs (Intel Xeon).", "searches for saddles and their ends with a learned potential, and not DFT, 3 runs (178 atoms): 38 to 416 s each on one shared H100.", "r²SCAN+rVV10 search for saddles and their ends in our DFT code, with the learned potential PET-MAD choosing the steps, 2 runs (178 atoms): 1,811 to 5,393 s each on 16 vCPUs (Intel Xeon).", "rev-vdW-DF2 single point in our DFT code, with a search for lower electronic states, 3 runs (168 to 178 atoms): 54 to 88 s each on 16 vCPUs (AMD EPYC, Intel Xeon).", "RPBE single point in our DFT code, with a search for lower electronic states, 3 runs (168 to 178 atoms): 34 to 38 s each on 16 vCPUs (AMD EPYC).", "HSE06-D3(BJ) single point in our DFT code, with a search for lower electronic states, 2 runs (168 to 178 atoms): 13 to 15 s each on one H200.", "ωB97M-V single point in our DFT code, with a search for lower electronic states, 2 runs (168 to 178 atoms): 29 to 32 s each on one H100.", "rev-vdW-DF2 single point of a molecule in our DFT code, with a search for lower electronic states (10 atoms): 20 s on 8 vCPUs (AMD EPYC).", "RPBE single point of a molecule in our DFT code, with a search for lower electronic states (10 atoms): 12 s on 8 vCPUs (AMD EPYC).", "HSE06-D3(BJ) single point of a molecule in our DFT code, with a search for lower electronic states (10 atoms): 26 s on 8 vCPUs (AMD EPYC).", "ωB97M-V single point of a molecule in our DFT code, with a search for lower electronic states (10 atoms): 62 s on 8 vCPUs (AMD EPYC).", "HSE06-D3(BJ) single point in our DFT code, with a search for lower electronic states (178 atoms): 20 s on one H100.", "rev-vdW-DF2 single points on 4 structures in our DFT code, with a search for lower electronic states (178 atoms): 221 s on 16 vCPUs (AMD EPYC).", "RPBE single points on 4 structures in our DFT code, with a search for lower electronic states (178 atoms): 183 s on 16 vCPUs (Intel Xeon).", "HSE06-D3(BJ) single points on 4 structures in our DFT code, with a search for lower electronic states (178 atoms): 54 s on one H200.", "ωB97M-V single points on 4 structures in our DFT code, with a search for lower electronic states (178 atoms): 122 s on one H100.", "r²SCAN+rVV10 single points on 4 structures in our DFT code, with a search for lower electronic states (178 atoms): 633 s on 16 vCPUs (AMD EPYC).", "r²SCAN+rVV10 force constants by finite differences in our DFT code, 6 runs (168 to 178 atoms): 470 to 1,242 s each on 16 vCPUs (AMD EPYC, Intel Xeon).", "r²SCAN+rVV10 force constants by finite differences in our DFT code (10 atoms): 225 s on 8 vCPUs (AMD EPYC).", "ωB97M-V single point in our DFT code, with a search for lower electronic states (178 atoms): 26 s on one H200.", "single points of a molecule or a capped cluster in HSE06-D3(BJ), ωB97M-V, r²SCAN+rVV10, in a triple-zeta basis, in our DFT code, 7 runs (10 to 24 atoms): 6 to 25 s each on 8 vCPUs (AMD EPYC).", "CCSD(T) of a molecule or a capped cluster in a triple-zeta basis, with MP2 in a quadruple-zeta one, in our DFT code, 5 runs (24 atoms): 132 to 310 s each on 16 vCPUs (AMD EPYC, Intel Xeon).", "CCSD(T) of a molecule or a capped cluster in a triple-zeta basis, with MP2 in a quadruple-zeta one, in our DFT code, 2 runs (10 to 14 atoms): 18 to 101 s each on 8 vCPUs (AMD EPYC)."]}